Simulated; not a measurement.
{"formula": "MgPt6Zn", "space_group": "P4/mmm", "property": "plasma frequency and Fermi velocity", "method": {"name": "r²SCAN", "program": "The DFT code and BoltzTraP2 26.3.1", "known_error": "In our tests on 28 metals, its plasma frequencies missed the measured ones by 13% in the median and were mostly too high, most of all in the magnets Fe and FeSn, at 1.7 and 2.6 times the measured."}, "notes": ["BoltzTraP2 interpolated the bands from 405 irreducible k-points. The sums over the Fermi surface are at 300 K, without spin–orbit coupling. The plasma frequency is Drude's, unscreened. All electrons are taken to have one mean free path λ, which isn't calculated. Correlations that make electrons heavier are left out."], "values": {"plasma_frequency_eV": 6.04, "rms_fermi_velocity_1e5_m_per_s": 4.67, "resistivity_times_mean_free_path_1e-16_ohm_m2": 7.12}, "structure": {"cell": {"a": 3.91, "c": 7.831}, "sites": [["Mg", "1a", 0, 0, 0], ["Pt", "1c", 0.5, 0.5, 0], ["Pt", "1d", 0.5, 0.5, 0.5], ["Pt", "4i", 0, 0.5, 0.2531], ["Zn", "1b", 0, 0, 0.5]], "relaxed_in": "r²SCAN", "starting_structure": "a calculated one from the Alexandria database"}, "ground_state": {"method": "r²SCAN", "program": "dft", "energy_above_hull_meV_per_atom": 0, "magnetic_order": "none"}, "notes_on_the_results": {"notes": ["On their own k-mesh, these sums have 0.96 states per eV and atom at the Fermi level.", "The resistivity times λ is 7.13 × 10⁻¹⁶ Ω m² in the ab plane and 7.09 along c, with a harmonic mean of 7.12."]}, "run_times": {"this_property": ["r²SCAN single point with band energies, 2 runs (8 atoms, 384 k-points): 13 s (bands at 72 k-points) and 16 s (bands at 168 k-points) on 4 vCPUs (AMD EPYC).", "r²SCAN single point with band energies, 3 runs (8 atoms, 384 k-points): from 10 s (bands at 405 k-points) to 13 s (bands at 320 k-points) on 16 vCPUs (AMD EPYC), summing to 33 s.", "BoltzTraP2, band interpolation and Boltzmann transport, 3 runs (8 atoms, 8 bands): from 7 s (72 irreducible k-points) to 9 s (405 irreducible k-points) on 4 vCPUs (AMD EPYC), summing to 23 s.", "Together these used 12 vCPU-minutes."]}}